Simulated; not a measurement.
{"formula": "TaVO4", "space_group": "C2/m", "property": "electric field gradients and quadrupole couplings", "method": {"name": "r²SCAN+U (U = 1 eV on V)", "program": "dft", "known_error": "In our tests on 74 crystals, none a known magnet or with a U, 83 quadrupole couplings lay typically 10% from the measured ones, but small ones can be far off, and in four salts with nearly degenerate d orbitals Fe's Mössbauer splittings were mostly 1.6 to 3 times too large."}, "notes": ["The gradients are for atoms at rest. Vzz is the tensor's principal value of largest size. A coupling is the size of eQVzz/h, for the isotope's tabulated quadrupole moment Q (Stone, IAEA, INDC(NDS)-0833, 2021). A site's number counts its element's sites in the structure's order.", "Spin–orbit coupling is left out, which can move the gradients at and beside Ta. In our tests it moved some heavy elements' by next to nothing, and Bi's in Bi₂Se₃ by over half.", "The gradients are those of the magnetic state, whose order, uneven filling of the orbitals or slight distortion can give a site a gradient or an asymmetry that the structure's symmetry forbids. Where it makes a site's atoms differ, the largest is given. An NQR line leaves out the hyperfine field of that order, which would split it.", "The remaining notes are on the crystal's structure and ground state.", "In our tests on oxides, the gap in r²SCAN with a U missed measured ones by 0.5 eV on average, and was about as often too wide as too narrow.", "r²SCAN+U can choose the wrong magnetic order, or give one to a crystal that really has none."], "caution": "The crystal's structure or ground state is in some doubt; see the notes after the results.", "structure": {"cell": {"a": 12.602, "b": 3.835, "c": 6.67, "beta": 107.69}, "sites": [["Ta", "4i", 0.1034, 0, 0.224], ["V", "4i", 0.1994, 0, 0.8089], ["O", "4i", 0.0541, 0, 0.8663], ["O", "4i", 0.1397, 0, 0.5094], ["O", "4i", 0.255, 0, 0.1427], ["O", "4i", 0.3657, 0, 0.7973]], "relaxed_in": "r²SCAN+U (U = 1 eV on V)", "starting_structure": "a calculated one from the Alexandria database"}, "values": {"sites": {"Ta": {"Vzz_1e21_V_per_m2": 6.18, "asymmetry": 0.69, "isotope": "181Ta", "quadrupole_coupling_size_MHz": 474, "highest_NQR_line_MHz": 96.4}, "V": {"Vzz_1e21_V_per_m2": -7.67, "asymmetry": 0.33, "Vzz_axis": "at 46° to its shortest bond (to O)", "isotope": "51V", "quadrupole_coupling_size_MHz": 9.64, "highest_NQR_line_MHz": 2.04}, "O1": {"Vzz_1e21_V_per_m2": 2.08, "asymmetry": 0.52, "isotope": "17O", "quadrupole_coupling_size_MHz": 1.29, "highest_NQR_line_MHz": 0.368}, "O2": {"Vzz_1e21_V_per_m2": 1.22, "asymmetry": 0.35, "isotope": "17O", "quadrupole_coupling_size_MHz": 0.757, "highest_NQR_line_MHz": 0.222}, "O3": {"Vzz_1e21_V_per_m2": 2.12, "asymmetry": 0.26, "isotope": "17O", "quadrupole_coupling_size_MHz": 1.31, "highest_NQR_line_MHz": 0.389}, "O4": {"Vzz_1e21_V_per_m2": -3.97, "asymmetry": 0.57, "isotope": "17O", "quadrupole_coupling_size_MHz": 2.46, "highest_NQR_line_MHz": 0.698}}}, "ground_state": {"method": "r²SCAN+U", "program": "dft", "energy_above_hull_meV_per_atom": 19, "magnetic_order": "antiferromagnetic", "kind_of_order_is_decided_in_this_method": false}, "notes_on_the_results": {"notes": ["By Löwdin's projections, V's d orbitals hold 3.22 electrons, and dxy + dx²−y² − (dxz + dyz)/2 − dz² is −0.49, with z along the axis of Vzz. These counts move charge from anions to cations, so they compare only between sites with like neighbours, and to about 0.03 electron. A positive imbalance makes Vzz more positive, but uneven p orbitals, which aren't counted, often outweigh it.", "The remaining notes are on the crystal's structure and ground state.", "The crystal lies 19 meV per atom above another structure of this formula, one from the Materials Project in space group I4_1md.", "The electrons with a U may settle in several states, and this is the lowest that a search found in this cell."]}, "run_times": {"this_property": ["r²SCAN+U single point with electric field gradients (24 atoms, 144 k-points, spin-polarised): 31 s on 16 vCPUs (AMD EPYC).", "r²SCAN+U single point (24 atoms, 144 k-points, spin-polarised): 39 s on 16 vCPUs (AMD EPYC).", "Together these used 19 vCPU-minutes."]}}